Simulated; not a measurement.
{"material": "amorphous Hf₀.₇Si₀.₃O₂ on InGaAs₂", "family": "amorphous insulators on silicon, germanium and other cubic channels", "design": {"channel": "InGaAs2", "host": "Hf", "guest": "Si", "share": 0.3, "nitrogen": 0}, "what": "one cell of amorphous Hf₀.₇Si₀.₃O₂", "formula": "Hf24O68Si10", "method": "Quenched from the melt with the learned potential PET-MAD, which also gave the vibrations, and relaxed with its cell in r²SCAN (our DFT code). The gap with vibrations is from one snapshot, so its difference from the gap at rest is noisy. A gap is at Γ. It passes over one filled level for every 20 anions, and up to as many empty ones that are spread over fewer than ten atoms. The optical permittivity is from r²SCAN in VASP.", "check_against_measurements": {"summary": "This method failed its check, against internal photoemission from one group on 12 channels and photoemission from seven groups on silicon. Between channels, a change in the insulator's conduction edge over the channel's valence edge was 0.68 eV off (root mean square), where 0.5 was allowed and predicting no change gives 0.70. A change of insulator was 0.69 eV off for electrons, against 0.64, and 0.87 for holes, against 0.92. Without silica, both were about twice as far off as predicting no change. Against internal photoemission, the conduction edges of insulators other than silica lay 0.5 eV too low on silicon, on average, and 0.5 eV too high on germanium. Barriers for holes were 0.7 eV too high on average, and Al₂O₃'s and HfO₂'s on silicon 0.9 to 2.3 eV too high. Nine of the alloy channels weren't compared, SiGe among them. The channel's gap, which the barrier for electrons subtracts, is unchecked, as are the density, the permittivity and the bonds.", "properties": {}}, "caveats": ["By our own rule, a cell is partly crystallised if its cations' strongest Bragg peak is over half a perfect crystal's. Glassy ones have 0.15 to 0.4 of it, and some lie between.", "The hybrid's gaps of these glasses can miss those of real films by about 2 eV either way. Silica's is 9.9 eV against a measured 8.9 (Afanas'ev and Stesmans, 2000)."], "quench_ps": 13.8, "partly_crystallised": false, "density_g_cm3": 6.826, "optical_permittivity_zz": 3.478, "gap_ev": {"r2scan": 4.997, "hse06": 6.118, "dielectric_dependent_pbe0": 7.244, "dielectric_dependent_pbe0_with_vibrations": 6.957}, "cations": {"Hf": {"anions_around": 6.292, "median_bond_angstrom": 2.109}, "Si": {"anions_around": 4.0, "median_bond_angstrom": 1.63}}, "largest_force_left_ev_angstrom": 0.043, "structure_from_learned_potential": {"lattice_angstrom": [[11.224, 0.0, 0.0], [0.0, 11.224, 0.0], [0.0, 0.0, 11.224]], "sites_fractional": [["O", 0.5688, 0.8815, 0.0771], ["Hf", 0.6053, 0.7959, 0.4791], ["Hf", 0.4551, 0.9655, 0.2153], ["O", 0.6964, 0.4597, 0.2262], ["Hf", 0.5086, 0.5173, 0.6009], ["O", 0.1344, 0.4157, 0.5485], ["O", 0.0866, 0.235, 0.1585], ["Hf", 0.6151, 0.2688, 0.2517], ["O", 0.1199, 0.8497, 0.2216], ["O", 0.2457, 0.7996, 0.6421], ["Hf", 0.1827, 0.9874, 0.3838], ["O", 0.5163, 0.1403, 0.1593], ["O", 0.9063, 0.2203, 0.0286], ["O", 0.597, 0.8869, 0.8247], ["O", 0.387, 0.9868, 0.7752], ["Hf", 0.5551, 0.5396, 0.1462], ["O", 0.4553, 0.8922, 0.5598], ["O", 0.1951, 0.5568, 0.326], ["Hf", 0.2578, 0.7164, 0.2333], ["O", 0.4027, 0.6, 0.2295], ["O", 0.1196, 0.1794, 0.9345], ["Hf", 0.0791, 0.8602, 0.0018], ["O", 0.1821, 0.7075, 0.0546], ["O", 0.0023, 0.9104, 0.4001], ["O", 0.649, 0.6264, 0.5534], ["O", 0.6049, 0.6588, 0.003], ["O", 0.3772, 0.4483, 0.4895], ["O", 0.8612, 0.5357, 0.451], ["O", 0.0466, 0.928, 0.6452], ["O", 0.3611, 0.4848, 0.7081], ["Hf", 0.4083, 0.4177, 0.8814], ["Si", 0.3432, 0.7951, 0.5351], ["Si", 0.6614, 0.7701, 0.081], ["O", 0.8439, 0.0724, 0.4971], ["O", 0.6858, 0.9045, 0.5968], ["O", 0.3092, 0.0372, 0.2829], ["O", 0.5936, 0.372, 0.5499], ["Si", 0.9989, 0.8119, 0.2938], ["O", 0.6676, 0.6933, 0.2082], ["Hf", 0.4473, 0.8915, 0.9269], ["O", 0.481, 0.3868, 0.2295], ["O", 0.2532, 0.019, 0.5343], ["O", 0.3134, 0.5285, 0.9763], ["O", 0.4003, 0.2344, 0.5881], ["O", 0.362, 0.8281, 0.1564], ["Si", 0.8696, 0.3452, 0.7249], ["Hf", 0.2738, 0.3523, 0.6263], ["O", 0.0166, 0.6316, 0.5993], ["O", 0.5609, 0.473, 0.7729], ["Hf", 0.7495, 0.1667, 0.9315], ["Hf", 0.3381, 0.4472, 0.3235], ["O", 0.3648, 0.7423, 0.9049], ["Hf", 0.7879, 0.8434, 0.8408], ["Si", 0.5388, 0.2379, 0.5416], ["O", 0.8854, 0.7904, 0.2133], ["Hf", 0.9001, 0.2236, 0.4371], ["O", 0.1605, 0.172, 0.7025], ["O", 0.1594, 0.6473, 0.8299], ["Si", 0.1221, 0.2569, 0.8147], ["Si", 0.1146, 0.2595, 0.2971], ["O", 0.8274, 0.4847, 0.7287], ["O", 0.7951, 0.26, 0.3016], ["O", 0.1708, 0.9091, 0.865], ["O", 0.2732, 0.8098, 0.4043], ["Si", 0.2549, 0.6533, 0.9355], ["Hf", 0.0707, 0.7558, 0.7202], ["O", 0.0186, 0.3545, 0.3518], ["O", 0.9687, 0.7966, 0.8818], ["Hf", 0.8216, 0.6255, 0.6132], ["O", 0.5774, 0.1141, 0.9261], ["Hf", 0.8405, 0.3765, 0.1314], ["Hf", 0.8813, 0.9106, 0.5397], ["O", 0.0712, 0.1422, 0.3748], ["Hf", 0.8282, 0.6306, 0.293], ["Hf", 0.5465, 0.9903, 0.6833], ["Hf", 0.6888, 0.5329, 0.8808], ["O", 0.5553, 0.8855, 0.3376], ["O", 0.2344, 0.347, 0.8109], ["O", 0.0115, 0.6833, 0.3557], ["O", 0.4368, 0.6836, 0.5206], ["Hf", 0.2107, 0.9972, 0.7026], ["O", 0.6968, 0.2609, 0.0867], ["O", 0.2493, 0.2969, 0.3138], ["Si", 0.035, 0.1569, 0.0483], ["O", 0.8789, 0.7896, 0.6789], ["O", 0.0265, 0.016, 0.0682], ["O", 0.8105, 0.4656, 0.9875], ["O", 0.6028, 0.1452, 0.6328], ["Hf", 0.0466, 0.5233, 0.442], ["O", 0.5513, 0.4501, 0.9939], ["O", 0.9225, 0.5184, 0.2027], ["O", 0.7938, 0.7706, 0.4479], ["O", 0.767, 0.2798, 0.8024], ["O", 0.5572, 0.1968, 0.4036], ["O", 0.402, 0.263, 0.9697], ["O", 0.881, 0.3066, 0.5875], ["Si", 0.4697, 0.1482, 0.0174], ["O", 0.7785, 0.8095, 0.0127], ["O", 0.997, 0.3235, 0.7915], ["O", 0.7273, 0.6763, 0.7853], ["O", 0.3854, 0.0285, 0.027], ["O", 0.8092, 0.0199, 0.856]]}, "structure_after_r2scan": {"lattice_angstrom": [[10.938, 0.084, -0.36], [0.084, 11.584, 0.123], [-0.36, 0.123, 10.866]], "sites_fractional": [["O", 0.5406, 0.8647, 0.0769], ["Hf", 0.6005, 0.8051, 0.4895], ["Hf", 0.4375, 0.9674, 0.2073], ["O", 0.6754, 0.4618, 0.2305], ["Hf", 0.5003, 0.5252, 0.5809], ["O", 0.0859, 0.3775, 0.4989], ["O", 0.1551, 0.2167, 0.127], ["Hf", 0.6096, 0.2716, 0.2469], ["O", 0.0908, 0.8381, 0.2285], ["O", 0.2506, 0.8184, 0.6603], ["Hf", 0.1726, 0.9783, 0.3718], ["O", 0.5211, 0.1358, 0.1525], ["O", 0.9284, 0.2169, 0.0335], ["O", 0.5934, 0.8808, 0.8341], ["O", 0.3905, 0.0081, 0.7674], ["Hf", 0.5343, 0.5397, 0.1263], ["O", 0.4604, 0.9059, 0.5714], ["O", 0.1776, 0.524, 0.2551], ["Hf", 0.2459, 0.7028, 0.2544], ["O", 0.3984, 0.6029, 0.2394], ["O", 0.1188, 0.1605, 0.8961], ["Hf", 0.1272, 0.8675, 0.0337], ["O", 0.1885, 0.6855, 0.0709], ["O", 0.0004, 0.8854, 0.4246], ["O", 0.6396, 0.6165, 0.4855], ["O", 0.6174, 0.6522, 0.9985], ["O", 0.3447, 0.4743, 0.4688], ["O", 0.886, 0.5508, 0.4722], ["O", 0.0455, 0.9482, 0.6728], ["O", 0.3537, 0.477, 0.6881], ["Hf", 0.4138, 0.4161, 0.8639], ["Si", 0.3459, 0.8128, 0.5542], ["Si", 0.6475, 0.7646, 0.0865], ["O", 0.8783, 0.0859, 0.4989], ["O", 0.6909, 0.9304, 0.5975], ["O", 0.3016, 0.0439, 0.283], ["O", 0.5735, 0.3784, 0.5278], ["Si", 0.997, 0.7807, 0.3262], ["O", 0.6331, 0.6894, 0.2149], ["Hf", 0.4241, 0.8867, 0.9142], ["O", 0.4657, 0.3808, 0.1982], ["O", 0.2381, 0.0174, 0.5315], ["O", 0.3394, 0.5164, 0.9914], ["O", 0.3856, 0.2472, 0.5708], ["O", 0.3084, 0.849, 0.1544], ["Si", 0.8544, 0.3526, 0.7203], ["Hf", 0.2545, 0.3568, 0.5944], ["O", 0.0226, 0.6528, 0.6431], ["O", 0.5619, 0.492, 0.7571], ["Hf", 0.7597, 0.1677, 0.9337], ["Hf", 0.3299, 0.4365, 0.2956], ["O", 0.3807, 0.7242, 0.9318], ["Hf", 0.7974, 0.8459, 0.8672], ["Si", 0.5287, 0.2451, 0.533], ["O", 0.8694, 0.7357, 0.2746], ["Hf", 0.9251, 0.2359, 0.4446], ["O", 0.1472, 0.1914, 0.6669], ["O", 0.1718, 0.6417, 0.8415], ["Si", 0.1177, 0.262, 0.7909], ["Si", 0.1315, 0.2385, 0.2695], ["O", 0.8165, 0.4884, 0.7261], ["O", 0.7928, 0.2729, 0.3172], ["O", 0.2142, 0.9021, 0.8797], ["O", 0.2808, 0.8176, 0.4121], ["Si", 0.2679, 0.6399, 0.9566], ["Hf", 0.0845, 0.7752, 0.7525], ["O", 0.0163, 0.3321, 0.2694], ["O", 0.9922, 0.8122, 0.9199], ["Hf", 0.8465, 0.6451, 0.6302], ["O", 0.5861, 0.1092, 0.9167], ["Hf", 0.8515, 0.3659, 0.1459], ["Hf", 0.8811, 0.9264, 0.5602], ["O", 0.072, 0.1339, 0.3482], ["Hf", 0.7642, 0.6043, 0.334], ["Hf", 0.5608, 0.0061, 0.6992], ["Hf", 0.7014, 0.5333, 0.8793], ["O", 0.5471, 0.8859, 0.3379], ["O", 0.2304, 0.3493, 0.7932], ["O", 0.0894, 0.674, 0.3757], ["O", 0.4419, 0.7016, 0.5538], ["Hf", 0.208, 0.0199, 0.704], ["O", 0.7093, 0.2562, 0.0899], ["O", 0.2517, 0.2893, 0.3363], ["Si", 0.0615, 0.1518, 0.031], ["O", 0.8886, 0.8113, 0.7078], ["O", 0.0553, 0.019, 0.0696], ["O", 0.828, 0.4619, 0.9983], ["O", 0.5967, 0.162, 0.6378], ["Hf", 0.0341, 0.5027, 0.3723], ["O", 0.5671, 0.4444, 0.9791], ["O", 0.8964, 0.5124, 0.2446], ["O", 0.7902, 0.7723, 0.4899], ["O", 0.7605, 0.2872, 0.8071], ["O", 0.5461, 0.1982, 0.3953], ["O", 0.4126, 0.2588, 0.945], ["O", 0.8543, 0.309, 0.5828], ["Si", 0.4746, 0.1429, 0.0029], ["O", 0.7724, 0.8174, 0.045], ["O", 0.9911, 0.332, 0.7865], ["O", 0.7447, 0.6831, 0.7939], ["O", 0.3849, 0.0308, 0.0153], ["O", 0.806, 0.0201, 0.8575]]}, "run_times": ["r²SCAN and HSE06 on the channel's crystal in our DFT code (8 atoms): 279 s on 16 vCPUs (AMD EPYC).", "melt, quench and vibrations of the glass with PET-MAD, 6 runs (102 atoms): 1,969 to 2,621 s each on 4 vCPUs (AMD EPYC).", "r²SCAN relaxation of the glass in our DFT code, 6 runs (102 atoms): 174 to 953 s each on 16 vCPUs (AMD EPYC, Intel Xeon).", "levels of the glass in our DFT code, once with HSE06 and twice with dielectric-dependent PBE0, 6 runs (102 atoms): 341 to 704 s each on 16 vCPUs (AMD EPYC, Intel Xeon).", "melt and quench of the insulator on the channel with PET-MAD, 10 runs (241 atoms): 587 to 2,357 s each on 16 vCPUs (AMD EPYC, Intel Xeon).", "r²SCAN relaxation of the stack in our DFT code, 10 runs (241 atoms): 244 to 782 s each on 16 vCPUs (AMD EPYC, Intel Xeon)."]}